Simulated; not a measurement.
{"formula": "CrWF6", "space_group": "R-3", "property": "magnetic ground state among collinear orders", "method": {"name": "r²SCAN+U (U = 1 eV on Cr and 3 eV on W)", "program": "dft", "known_error": "On oxides and halides with a U in our tests, it told rightly whether a magnet has a net moment or is an antiferromagnet in 158 of 184, missed measured ordered moments by 0.3 μB on average, and gave an order to 10 of 11 that really have none. Its competing phases and elements may have used one too. Put on one zero, their energies agreed within 0.13 meV per atom in nine of ten, but about one magnetic run in fifty ended in another state."}, "notes": ["The moments are spins alone, and a site's is that within a sphere whose radius is about 0.4 of its atom's shortest bond. That holds only a third to three quarters of a 4d or 5d ion's spin.", "The values with spin–orbit coupling rest on a further run, with no atom moved and the spins started along c. All the others leave it out.", "The gap in r²SCAN+U may be too narrow, but a U on Mo or W can also open a gap in a crystal that is really a metal.", "The magnetic orders were compared without spin–orbit coupling, which is strong on W, and can change which is lowest."], "caution": "Some of these results are doubtful; see the notes after them.", "structure": {"cell": {"a": 5.065, "c": 13.957}, "sites": [["Cr", "3a", 0, 0, 0], ["W", "3b", 0, 0, 0.5], ["F", "18f", 0.0159, 0.3715, 0.7463]], "relaxed_in": "r²SCAN+U (U = 1 eV on Cr and 3 eV on W)", "starting_structure": "a calculated one from the Alexandria database"}, "values": {"magnetic_order": "ferrimagnetic", "kind_of_order_is_decided_in_this_method": false, "net_moment_μB_per_formula_unit": 0.0, "site_moments_μB": {"Cr": 2.36, "W": -1.51}, "with_spin_orbit": {"sizes_of_spin_moments_μB": {"Cr": 2.36, "W": 1.49}}, "without_it_on_the_same_k_points": {"sizes_of_spin_moments_μB": {"Cr": 2.36, "W": 1.51}}, "list_of_orders": [{"order": "the ground state's order (spins opposed in all of the Cr–W pairs at 3.72 Å, none of the W–W pairs at 5.04 Å and none of the Cr–Cr pairs at 5.48 Å)", "energy_meV_per_magnetic_atom": -0.8}, {"order": "spins opposed in half of the Cr–W pairs at 3.72 Å, none of the W–W pairs at 5.04 Å and none of the Cr–Cr pairs at 5.48 Å", "energy_meV_per_magnetic_atom": -0.3}, {"order": "parallel spins", "energy_meV_per_magnetic_atom": 0}]}, "ground_state": {"method": "r²SCAN+U", "program": "dft", "energy_above_hull_meV_per_atom": 0}, "notes_on_the_results": {"notes": ["By their coarse meshes of k-points, the list's energies can be several meV off.", "The magnetic order is undecided, since the lowest states are too close to rank with confidence. One of them has a net moment of 3.0 μB per formula unit, and the values are for another. Spins are opposed in all of the Cr–W pairs at 3.74 Å and in none of the Cr–Cr pairs at 5.06 Å.", "This is the lowest state found from nine collinear starts. The list's distances and energies, per Cr or W atom, are from rougher runs with fewer k-points, on the structure relaxed from parallel spins. With the two compared states relaxed and with the full k-points, this state lies 3.6 meV per Cr or W atom below parallel spins. In the rougher runs, an opposed order at +0.6 meV per Cr or W atom has a gap in r²SCAN+U that is 0.33 eV wider than parallel spins'. The list leaves out further states, from +0.2 up."]}}